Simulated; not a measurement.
{"formula": "Ti2TaPd8", "space_group": "C2/m", "property": "relaxed structure and formation energy", "method": {"name": "r²SCAN", "program": "dft", "known_error": "On alloys and other crystals with few anions or none in our tests, it missed measured formation enthalpies by 0.05 eV per atom and volumes by 1.5% on average. Its competing phases and elements may have used any of our builds. Put on one zero, their energies agreed within 0.13 meV per atom in nine of ten, but about one magnetic run in fifty ended in another state."}, "notes": ["A learned potential took the relaxation's first steps, and DFT finished it. No distortion of lower symmetry was looked for, except any that an order of spins or orbitals brings, so the crystal may be unstable against one.", "The values with spin–orbit coupling rest on a further run, with no atom moved. All the others leave it out.", "The hull is built from a list of measured and predicted phases of these elements, in the same method. Most of those were relaxed by a learned potential and then loosely by DFT, which in a few left the potential's cell as it was.", "In our tests the cohesive energies of 22 transition metals missed by 0.4 eV per atom on average, and a compound carries its elements' errors in proportion.", "The states at the Fermi level are averaged over about 0.1 eV.", "A label such as Pd1 counts that element's sites, in the structure's order.", "The formation energy is relative to ω-Ti (lower in r²SCAN than its usual form), bcc Ta and fcc Pd (ferromagnetic in r²SCAN, unlike the real metal; the moments lower that metal by about 10 meV per Pd atom).", "Our list of phases has no other structure of this formula, so none was compared."], "values": {"formation_energy_eV_per_atom": -0.549, "energy_above_hull_meV_per_atom": 54, "cohesive_energy_eV_per_atom": 5.11, "band_gap_eV": 0.0, "states_at_fermi_level_per_eV_per_atom": 0.46, "unenhanced_sommerfeld_coefficient_mJ_per_K2_per_mol_of_atoms": 1.09, "density_g_per_cm3": 11.25, "volume_Å3_per_atom": 15.14, "magnetic_order": "none", "formation_energy_with_spin_orbit_eV_per_atom": -0.548, "band_gap_with_spin_orbit_eV": 0.0, "states_at_fermi_level_with_spin_orbit_per_eV_per_atom": 0.47, "dimensions_of_bonding": 3, "is_polar": false, "nearest_neighbours_Å": {"Ti–Pd": 2.6, "Ta–Pd": 2.72}, "neighbours": {"Ti": "10 Pd at 2.60 to 2.80 Å and 2 Ti at 3.18 Å", "Ta": "12 Pd at 2.72 to 2.81 Å [cuboctahedron]", "Pd1": "3 Ti (2 at 2.60 and 1 at 2.79 Å), 8 Pd at 2.74 to 3.19 Å and 1 Ta at 2.77 Å", "Pd2": "3 Ti (1 at 2.63 and 2 at 2.73 Å), 1 Ta at 2.72 Å and 8 Pd at 2.74 to 2.81 Å [cuboctahedron]", "Pd3": "3 Ti (2 at 2.70 and 1 at 2.80 Å), 7 Pd at 2.74 to 2.83 Å and 2 Ta at 2.81 Å [cuboctahedron]", "Pd4": "1 Ti at 2.67 Å, 9 Pd at 2.74 to 3.00 Å and 2 Ta at 2.79 Å [cuboctahedron]"}, "shortest_distances_of_other_pairs_Å": {"Ti–Ta": 3.82, "Ta–Ta": 3.96}, "lowest_mixture_of_other_formulas": [{"formula": "TiPd3", "space_group": "P6_3/mmc", "share_of_atoms": 0.727, "formation_energy_eV_per_atom": -0.658, "structure_is_from": "the Materials Project"}, {"formula": "TaPd2", "space_group": "Immm", "share_of_atoms": 0.273, "formation_energy_eV_per_atom": -0.456, "structure_is_from": "the Materials Project"}], "energy_above_that_mixture_meV_per_atom": 54}, "structure": {"cell": {"a": 13.968, "b": 3.958, "c": 6.382, "beta": 109.29}, "sites": [["Ti", "4i", 0.2825, 0, 0.3408], ["Ta", "2a", 0, 0, 0], ["Pd", "4i", 0.1051, 0, 0.4522], ["Pd", "4i", 0.1785, 0, 0.9138], ["Pd", "4i", 0.3555, 0, 0.8051], ["Pd", "4i", 0.4603, 0, 0.2677]], "relaxed_in": "r²SCAN", "before_relaxation": {"source": "a calculated one from the Alexandria database", "space_group": "C2/m", "cell": {"a": 14.108, "b": 3.989, "c": 6.412, "beta": 108.94}, "sites": [["Ti", "4i", 0.282, 0, 0.3409], ["Ta", "2a", 0, 0, 0], ["Pd", "4i", 0.1047, 0, 0.4521], ["Pd", "4i", 0.1787, 0, 0.9134], ["Pd", "4i", 0.3558, 0, 0.8053], ["Pd", "4i", 0.4599, 0, 0.2677]]}}, "notes_on_the_results": {"notes": ["No lower state came from starting with parallel or opposed spins."]}, "run_times": {"relaxation_and_ground_state": ["The learned potential PET-MAD, first guess at the structure, which DFT may not use (11 atoms): 15 s on 4 vCPUs (AMD EPYC).", "r²SCAN single point, 4 runs (11 atoms): from 11 s (200 k-points, light settings) to 15 s (240 k-points, light settings) on 4 vCPUs (AMD EPYC), summing to 52 s.", "r²SCAN single point, 9 runs: from 9 s (11 atoms, 200 k-points, spin-polarised, light settings) to 44 s (22 atoms, 120 k-points, spin-polarised, light settings) on 16 vCPUs, summing to 3.8 min.", "r²SCAN relaxation (11 atoms, 240 k-points, 5 steps): 11 s on 16 vCPUs (Intel Xeon).", "r²SCAN single point with band energies (11 atoms, 288 k-points, bands at 348 k-points): 14 s on 16 vCPUs (AMD EPYC).", "r²SCAN single point with density of states (11 atoms, 135 k-points, 1,080-point k-mesh for the density of states): 10 s on 16 vCPUs (AMD EPYC).", "r²SCAN+SOC single point with density of states (11 atoms, 135 k-points, 1,080-point k-mesh for the density of states): 87 s on 16 vCPUs (Intel Xeon).", "Together these used 97 vCPU-minutes."]}}